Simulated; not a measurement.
{"material": "amorphous MgSiO₃ on 4H-SiC", "family": "amorphous insulators on GaN and silicon carbide", "design": {"channel": "4H-SiC", "host": "Si", "guest": "Mg", "share": 0.5, "nitrogen": 0}, "what": "one periodic stack of amorphous MgSiO₃ and 4H-SiC(0001), with two interfaces", "formula": "Mg23C120H24O81Si143", "method": "Quenched from the melt with the learned potential PET-MAD, and partly relaxed in r²SCAN with the channel's inner planes held. The barriers use this stack's line-up, HSE06 edges for the channel, and dielectric-dependent PBE0 edges for the vibrating glass. The channel is two mirrored halves, whose backs are capped with hydrogen and face each other across a gap.", "check_against_measurements": {"summary": "Barriers for holes were compared with 18 photoemission values from three groups, mostly of simple oxides on GaN. A change of insulator within one group's values was 0.63 eV off, against 1.03 eV for predicting no change, but among the metal oxides alone it was hardly better than predicting no change. Barriers for electrons failed the same check (1.6 eV off, no better than no change), and oxynitrides, the interface's own dipole and the other properties are unchecked.", "properties": {"barrier for holes": {"bar": "missed, with an error in a change of 0.63 eV, where 0.5 was allowed and predicting no change gives 1.03", "least_change_taken_as_resolved": "0.65 eV"}}, "failed": {"barrier for electrons": "an error in a change of 1.63 eV, against a bar of 0.50 and 1.60 for predicting no change"}}, "caveats": ["The hybrid's gaps of these glasses can miss those of real films by about 2 eV either way. Silica's is 9.9 eV against a measured 8.9 (Afanas'ev and Stesmans, 2000), and MgO's barriers on GaN are 2.3 eV for holes and 0.1 for electrons, against a measured 1.2 and 2.8 (Supardan and colleagues, 2019)."], "caution": "Some of these results are doubtful; see the notes after them.", "against_photoemission": "This very pair wasn't compared. In the check's SiO₂ on 4H-SiC, the insulator's conduction edge over the channel's valence edge is 0.13 eV above one group's measured value, and the barrier for holes is 0.88 eV above one group's measured value. This design may miss by another amount.", "quench_ps": 13.8, "barriers_ev": {"electrons": 2.556, "holes": 2.167}, "r2scan_gap_at_one_k_point_ev": 1.578, "largest_force_left_ev_angstrom": 0.069, "structure_from_learned_potential": {"lattice_angstrom": [[9.228, 5.328, 0.0], [-9.228, 5.328, 0.0], [0.0, 0.0, 46.344]], "sites_fractional": [["Si", 0.0022, 0.5045, 0.5907], ["Si", 0.1628, 0.8314, 0.5923], ["Si", 0.9993, 0.0021, 0.5922], ["Si", 0.171, 0.3432, 0.5939], ["Si", 0.3394, 0.6652, 0.5919], ["Si", 0.3414, 0.1742, 0.5938], ["Si", 0.4981, 0.4984, 0.5889], ["Si", 0.6674, 0.8366, 0.5895], ["Si", 0.4966, 0.9978, 0.5914], ["Si", 0.6704, 0.3332, 0.5892], ["Si", 0.8329, 0.6663, 0.5906], ["Si", 0.8271, 0.168, 0.5925], ["C", 0.1715, 0.6693, 0.5783], ["C", 0.3303, 0.0013, 0.5798], ["C", 0.1705, 0.1719, 0.5807], ["C", 0.3336, 0.5002, 0.5765], ["C", 0.4994, 0.8345, 0.5774], ["C", 0.5034, 0.3342, 0.577], ["C", 0.6669, 0.6674, 0.5779], ["C", 0.8349, 0.0052, 0.578], ["C", 0.6628, 0.1633, 0.577], ["C", 0.8351, 0.5017, 0.5766], ["C", 0.9992, 0.8349, 0.5778], ["C", 0.9989, 0.334, 0.5796], ["Si", 0.1678, 0.6672, 0.5373], ["Si", 0.3323, 0.0003, 0.5377], ["Si", 0.1677, 0.168, 0.5383], ["Si", 0.3326, 0.4997, 0.5365], ["Si", 0.4994, 0.8335, 0.5368], ["Si", 0.5, 0.3329, 0.5366], ["Si", 0.6669, 0.6667, 0.5367], ["Si", 0.834, 0.0017, 0.5371], ["Si", 0.6659, 0.1655, 0.5366], ["Si", 0.8338, 0.5004, 0.5364], ["Si", 0.0, 0.8337, 0.5371], ["Si", 0.9999, 0.3332, 0.5378], ["C", 0.1667, 0.5, 0.5235], ["C", 0.3333, 0.8333, 0.5235], ["C", 0.1667, 1.0, 0.5235], ["C", 0.3333, 0.3333, 0.5235], ["C", 0.5, 0.6667, 0.5235], ["C", 0.5, 0.1667, 0.5235], ["C", 0.6667, 0.5, 0.5235], ["C", 0.8333, 0.8333, 0.5235], ["C", 0.6667, 1.0, 0.5235], ["C", 0.8333, 0.3333, 0.5235], ["C", 0.0, 0.6667, 0.5235], ["C", 0.0, 0.1667, 0.5235], ["Si", 0.1667, 0.5, 0.4827], ["Si", 0.3333, 0.8333, 0.4827], ["Si", 0.1667, 1.0, 0.4827], ["Si", 0.3333, 0.3333, 0.4827], ["Si", 0.5, 0.6667, 0.4827], ["Si", 0.5, 0.1667, 0.4827], ["Si", 0.6667, 0.5, 0.4827], ["Si", 0.8333, 0.8333, 0.4827], ["Si", 0.6667, 1.0, 0.4827], ["Si", 0.8333, 0.3333, 0.4827], ["Si", 0.0, 0.6667, 0.4827], ["Si", 0.0, 0.1667, 0.4827], ["C", 0.1667, 0.6667, 0.4691], ["C", 0.3333, 0.0, 0.4691], ["C", 0.1667, 0.1667, 0.4691], ["C", 0.3333, 0.5, 0.4691], ["C", 0.5, 0.8333, 0.4691], ["C", 0.5, 0.3333, 0.4691], ["C", 0.6667, 0.6667, 0.4691], ["C", 0.8333, 0.0, 0.4691], ["C", 0.6667, 0.1667, 0.4691], ["C", 0.8333, 0.5, 0.4691], ["C", 0.0, 0.8333, 0.4691], ["C", 0.0, 0.3333, 0.4691], ["Si", 0.1667, 0.6667, 0.4283], ["Si", 0.3333, 0.0, 0.4283], ["Si", 0.1667, 0.1667, 0.4283], ["Si", 0.3333, 0.5, 0.4283], ["Si", 0.5, 0.8333, 0.4283], ["Si", 0.5, 0.3333, 0.4283], ["Si", 0.6667, 0.6667, 0.4283], ["Si", 0.8333, 0.0, 0.4283], ["Si", 0.6667, 0.1667, 0.4283], ["Si", 0.8333, 0.5, 0.4283], ["Si", 0.0, 0.8333, 0.4283], ["Si", 0.0, 0.3333, 0.4283], ["C", 1.0, 0.5, 0.4149], ["C", 0.1667, 0.8333, 0.4149], ["C", 0.0, 0.0, 0.4149], ["C", 0.1667, 0.3333, 0.4149], ["C", 0.3333, 0.6667, 0.4149], ["C", 0.3333, 0.1667, 0.4149], ["C", 0.5, 0.5, 0.4149], ["C", 0.6667, 0.8333, 0.4149], ["C", 0.5, 1.0, 0.4149], ["C", 0.6667, 0.3333, 0.4149], ["C", 0.8333, 0.6667, 0.4149], ["C", 0.8333, 0.1667, 0.4149], ["Si", 1.0, 0.5, 0.374], ["Si", 0.1667, 0.8333, 0.374], ["Si", 0.0, 0.0, 0.374], ["Si", 0.1667, 0.3333, 0.374], ["Si", 0.3333, 0.6667, 0.374], ["Si", 0.3333, 0.1667, 0.374], ["Si", 0.5, 0.5, 0.374], ["Si", 0.6667, 0.8333, 0.374], ["Si", 0.5, 1.0, 0.374], ["Si", 0.6667, 0.3333, 0.374], ["Si", 0.8333, 0.6667, 0.374], ["Si", 0.8333, 0.1667, 0.374], ["C", 0.1667, 0.6667, 0.3604], ["C", 0.3333, 0.0, 0.3604], ["C", 0.1667, 0.1667, 0.3604], ["C", 0.3333, 0.5, 0.3604], ["C", 0.5, 0.8333, 0.3604], ["C", 0.5, 0.3333, 0.3604], ["C", 0.6667, 0.6667, 0.3604], ["C", 0.8333, 0.0, 0.3604], ["C", 0.6667, 0.1667, 0.3604], ["C", 0.8333, 0.5, 0.3604], ["C", 0.0, 0.8333, 0.3604], ["C", 0.0, 0.3333, 0.3604], ["H", 0.1667, 0.6667, 0.3373], ["H", 0.3333, 0.0, 0.3373], ["H", 0.1667, 0.1667, 0.3373], ["H", 0.3333, 0.5, 0.3373], ["H", 0.5, 0.8333, 0.3373], ["H", 0.5, 0.3333, 0.3373], ["H", 0.6667, 0.6667, 0.3373], ["H", 0.8333, 0.0, 0.3373], ["H", 0.6667, 0.1667, 0.3373], ["H", 0.8333, 0.5, 0.3373], ["H", 0.0, 0.8333, 0.3373], ["H", 0.0, 0.3333, 0.3373], ["Si", 0.9997, 0.4986, 0.9991], ["Si", 0.1685, 0.8349, 0.0006], ["Si", 0.9982, 0.0005, 0.9995], ["Si", 0.1593, 0.3265, 0.0001], ["Si", 0.3325, 0.6675, 0.999], ["Si", 0.3309, 0.1644, 0.0016], ["Si", 0.5004, 0.4997, 0.0071], ["Si", 0.6648, 0.836, 0.9989], ["Si", 0.4978, 0.0007, 0.0012], ["Si", 0.6711, 0.3359, 0.9982], ["Si", 0.841, 0.669, 0.9977], ["Si", 0.8387, 0.1685, 0.9996], ["C", 0.1662, 0.6674, 0.0132], ["C", 0.3332, 0.0003, 0.015], ["C", 0.1648, 0.1652, 0.0137], ["C", 0.3303, 0.4967, 0.0127], ["C", 0.4992, 0.8339, 0.0133], ["C", 0.5003, 0.3323, 0.0132], ["C", 0.6691, 0.6684, 0.0119], ["C", 0.8327, 0.9992, 0.0135], ["C", 0.6687, 0.1666, 0.0125], ["C", 0.8348, 0.5021, 0.0131], ["C", 0.0026, 0.8366, 0.013], ["C", 0.0003, 0.334, 0.0143], ["Si", 0.1662, 0.667, 0.0541], ["Si", 0.3328, 0.9993, 0.0551], ["Si", 0.1655, 0.1658, 0.0545], ["Si", 0.3319, 0.4993, 0.0548], ["Si", 0.5, 0.834, 0.0542], ["Si", 0.5004, 0.3328, 0.055], ["Si", 0.6681, 0.6677, 0.0544], ["Si", 0.8332, 0.0001, 0.0542], ["Si", 0.6678, 0.1668, 0.0539], ["Si", 0.8341, 0.5006, 0.0537], ["Si", 0.0006, 0.8338, 0.0541], ["Si", 0.9996, 0.3334, 0.0545], ["C", 0.1667, 0.5, 0.0678], ["C", 0.3333, 0.8333, 0.0678], ["C", 0.1667, 1.0, 0.0678], ["C", 0.3333, 0.3333, 0.0678], ["C", 0.5, 0.6667, 0.0678], ["C", 0.5, 0.1667, 0.0678], ["C", 0.6667, 0.5, 0.0678], ["C", 0.8333, 0.8333, 0.0678], ["C", 0.6667, 1.0, 0.0678], ["C", 0.8333, 0.3333, 0.0678], ["C", 0.0, 0.6667, 0.0678], ["C", 0.0, 0.1667, 0.0678], ["Si", 0.1667, 0.5, 0.1087], ["Si", 0.3333, 0.8333, 0.1087], ["Si", 0.1667, 1.0, 0.1087], ["Si", 0.3333, 0.3333, 0.1087], ["Si", 0.5, 0.6667, 0.1087], ["Si", 0.5, 0.1667, 0.1087], ["Si", 0.6667, 0.5, 0.1087], ["Si", 0.8333, 0.8333, 0.1087], ["Si", 0.6667, 1.0, 0.1087], ["Si", 0.8333, 0.3333, 0.1087], ["Si", 0.0, 0.6667, 0.1087], ["Si", 0.0, 0.1667, 0.1087], ["C", 0.1667, 0.6667, 0.1223], ["C", 0.3333, 0.0, 0.1223], ["C", 0.1667, 0.1667, 0.1223], ["C", 0.3333, 0.5, 0.1223], ["C", 0.5, 0.8333, 0.1223], ["C", 0.5, 0.3333, 0.1223], ["C", 0.6667, 0.6667, 0.1223], ["C", 0.8333, 0.0, 0.1223], ["C", 0.6667, 0.1667, 0.1223], ["C", 0.8333, 0.5, 0.1223], ["C", 0.0, 0.8333, 0.1223], ["C", 0.0, 0.3333, 0.1223], ["Si", 0.1667, 0.6667, 0.163], ["Si", 0.3333, 0.0, 0.163], ["Si", 0.1667, 0.1667, 0.163], ["Si", 0.3333, 0.5, 0.163], ["Si", 0.5, 0.8333, 0.163], ["Si", 0.5, 0.3333, 0.163], ["Si", 0.6667, 0.6667, 0.163], ["Si", 0.8333, 0.0, 0.163], ["Si", 0.6667, 0.1667, 0.163], ["Si", 0.8333, 0.5, 0.163], ["Si", 0.0, 0.8333, 0.163], ["Si", 0.0, 0.3333, 0.163], ["C", 1.0, 0.5, 0.1765], ["C", 0.1667, 0.8333, 0.1765], ["C", 0.0, 0.0, 0.1765], ["C", 0.1667, 0.3333, 0.1765], ["C", 0.3333, 0.6667, 0.1765], ["C", 0.3333, 0.1667, 0.1765], ["C", 0.5, 0.5, 0.1765], ["C", 0.6667, 0.8333, 0.1765], ["C", 0.5, 1.0, 0.1765], ["C", 0.6667, 0.3333, 0.1765], ["C", 0.8333, 0.6667, 0.1765], ["C", 0.8333, 0.1667, 0.1765], ["Si", 1.0, 0.5, 0.2173], ["Si", 0.1667, 0.8333, 0.2173], ["Si", 0.0, 0.0, 0.2173], ["Si", 0.1667, 0.3333, 0.2173], ["Si", 0.3333, 0.6667, 0.2173], ["Si", 0.3333, 0.1667, 0.2173], ["Si", 0.5, 0.5, 0.2173], ["Si", 0.6667, 0.8333, 0.2173], ["Si", 0.5, 1.0, 0.2173], ["Si", 0.6667, 0.3333, 0.2173], ["Si", 0.8333, 0.6667, 0.2173], ["Si", 0.8333, 0.1667, 0.2173], ["C", 0.1667, 0.6667, 0.2309], ["C", 0.3333, 0.0, 0.2309], ["C", 0.1667, 0.1667, 0.2309], ["C", 0.3333, 0.5, 0.2309], ["C", 0.5, 0.8333, 0.2309], ["C", 0.5, 0.3333, 0.2309], ["C", 0.6667, 0.6667, 0.2309], ["C", 0.8333, 0.0, 0.2309], ["C", 0.6667, 0.1667, 0.2309], ["C", 0.8333, 0.5, 0.2309], ["C", 0.0, 0.8333, 0.2309], ["C", 0.0, 0.3333, 0.2309], ["H", 0.1667, 0.6667, 0.254], ["H", 0.3333, 0.0, 0.254], ["H", 0.1667, 0.1667, 0.254], ["H", 0.3333, 0.5, 0.254], ["H", 0.5, 0.8333, 0.254], ["H", 0.5, 0.3333, 0.254], ["H", 0.6667, 0.6667, 0.254], ["H", 0.8333, 0.0, 0.254], ["H", 0.6667, 0.1667, 0.254], ["H", 0.8333, 0.5, 0.254], ["H", 0.0, 0.8333, 0.254], ["H", 0.0, 0.3333, 0.254], ["O", 0.1337, 0.8066, 0.6278], ["O", 0.5311, 0.6439, 0.6652], ["O", 0.448, 0.1156, 0.8662], ["O", 0.9859, 0.0903, 0.862], ["O", 0.9358, 0.2226, 0.7599], ["Si", 0.7137, 0.7147, 0.7895], ["Si", 0.0454, 0.7227, 0.8507], ["Mg", 0.9005, 0.4564, 0.7077], ["O", 0.3409, 0.3665, 0.6678], ["O", 0.4857, 0.9902, 0.6268], ["O", 0.4235, 0.78, 0.791], ["O", 0.4666, 0.8396, 0.9053], ["Mg", 0.0546, 0.6583, 0.939], ["Si", 0.9889, 0.1485, 0.9441], ["O", 0.6921, 0.5537, 0.7922], ["Si", 0.1189, 0.1936, 0.8813], ["O", 0.042, 0.3924, 0.7134], ["Mg", 0.359, 0.5814, 0.779], ["O", 0.4778, 0.3127, 0.9094], ["O", 0.868, 0.364, 0.6699], ["O", 0.1385, 0.305, 0.9646], ["O", 0.1815, 0.3607, 0.869], ["O", 0.5894, 0.6887, 0.7658], ["Si", 0.3551, 0.671, 0.9007], ["O", 0.6019, 0.1569, 0.6716], ["O", 0.7089, 0.0084, 0.799], ["O", 0.7359, 0.6741, 0.9102], ["O", 0.3273, 0.1438, 0.9667], ["O", 0.7442, 0.0907, 0.868], ["O", 0.3999, 0.5594, 0.9144], ["Si", 0.6235, 0.7461, 0.7315], ["Mg", 0.0283, 0.4777, 0.8858], ["Si", 0.3431, 0.5245, 0.6506], ["Mg", 0.4169, 0.8788, 0.7203], ["O", 0.2865, 0.5164, 0.8179], ["Mg", 0.2498, 0.574, 0.7159], ["O", 0.8046, 0.8478, 0.6699], ["O", 0.866, 0.6954, 0.9636], ["Mg", 0.2461, 0.1957, 0.6968], ["O", 0.3503, 0.9101, 0.6808], ["O", 0.9866, 0.7525, 0.8814], ["Si", 0.4913, 0.9814, 0.6613], ["O", 0.8918, 0.5299, 0.9128], ["Mg", 0.5376, 0.5045, 0.8969], ["Si", 0.3175, 0.4871, 0.8502], ["O", 0.9605, 0.1418, 0.6717], ["Si", 0.6429, 0.811, 0.6575], ["O", 0.2124, 0.8433, 0.8444], ["Mg", 0.2921, 0.7209, 0.8303], ["O", 0.8441, 0.0298, 0.9209], ["O", 0.0605, 0.8677, 0.7281], ["Si", 0.0275, 0.8562, 0.7992], ["Mg", 0.6416, 0.5299, 0.8344], ["O", 0.1889, 0.3818, 0.6284], ["Si", 0.5661, 0.199, 0.7111], ["O", 0.9286, 0.5872, 0.7407], ["Mg", 0.2661, 0.0444, 0.8413], ["Si", 0.9667, 0.0051, 0.6615], ["O", 0.3638, 0.6564, 0.6264], ["Si", 0.7997, 0.1353, 0.9004], ["O", 0.5034, 0.8812, 0.8402], ["O", 0.1877, 0.6112, 0.9132], ["O", 0.3787, 0.2025, 0.6291], ["O", 0.4701, 0.995, 0.9651], ["Mg", 0.7978, 0.3402, 0.9355], ["O", 0.2099, 0.7376, 0.7288], ["O", 0.6061, 0.4133, 0.6671], ["Si", 0.9884, 0.6602, 0.6406], ["Mg", 0.7397, 0.0719, 0.7558], ["O", 0.9884, 0.9943, 0.6269], ["Mg", 0.0484, 0.3485, 0.6696], ["O", 0.579, 0.0735, 0.7292], ["O", 0.6612, 0.1245, 0.9175], ["O", 0.6809, 0.6398, 0.7194], ["O", 0.6803, 0.3278, 0.6242], ["O", 0.8017, 0.1748, 0.6278], ["Mg", 0.7179, 0.6145, 0.6784], ["O", 0.7536, 0.9145, 0.7334], ["O", 0.9909, 0.0131, 0.9634], ["Si", 0.8307, 0.6167, 0.8933], ["O", 0.6944, 0.3542, 0.7217], ["Mg", 0.5882, 0.9392, 0.9385], ["O", 0.9449, 0.7415, 0.8259], ["O", 0.6651, 0.8421, 0.964], ["O", 0.4799, 0.4803, 0.6241], ["O", 0.2404, 0.1433, 0.8768], ["O", 0.9994, 0.5258, 0.6259], ["Si", 0.0754, 0.3088, 0.7399], ["Mg", 0.2299, 0.4844, 0.941], ["Si", 0.7443, 0.2638, 0.6485], ["O", 0.1085, 0.202, 0.9169], ["O", 0.24, 0.5364, 0.6747], ["O", 0.6683, 0.3348, 0.9645], ["O", 0.002, 0.4937, 0.9644], ["Mg", 0.9668, 0.984, 0.7307], ["O", 0.0994, 0.0039, 0.6782], ["Mg", 0.8404, 0.064, 0.8354], ["O", 0.3294, 0.6561, 0.9651], ["Si", 0.3318, 0.0094, 0.9514], ["O", 0.8805, 0.8386, 0.7813], ["O", 0.227, 0.4513, 0.7514], ["Si", 0.0744, 0.7419, 0.7448], ["Si", 0.4642, 0.3551, 0.6484], ["O", 0.4674, 0.7254, 0.7226], ["O", 0.7263, 0.5162, 0.8683], ["O", 0.1019, 0.7848, 0.779], ["Mg", 0.5321, 0.9947, 0.8744], ["O", 0.1883, 0.854, 0.9636], ["O", 0.6711, 0.8443, 0.6239], ["Si", 0.5674, 0.8622, 0.8108], ["O", 0.65, 0.7571, 0.818], ["O", 0.1355, 0.0159, 0.8094], ["Mg", 0.7243, 0.5175, 0.7468], ["O", 0.3321, 0.6342, 0.8661], ["Si", 0.3897, 0.1642, 0.8938], ["Mg", 0.1455, 0.8567, 0.6897], ["O", 0.4612, 0.4767, 0.8546], ["O", 0.9282, 0.2986, 0.9071], ["O", 0.591, 0.9147, 0.6716], ["O", 0.3292, 0.0242, 0.9174], ["O", 0.045, 0.5725, 0.85], ["O", 0.8442, 0.6587, 0.6263], ["O", 0.1166, 0.1897, 0.7273], ["Mg", 0.8085, 0.8189, 0.9401], ["O", 0.9722, 0.6648, 0.6749], ["O", 0.4081, 0.1742, 0.7085], ["O", 0.864, 0.175, 0.9643]]}, "structure_after_r2scan": {"lattice_angstrom": [[9.228, 5.328, 0.0], [-9.228, 5.328, 0.0], [0.0, 0.0, 46.344]], "sites_fractional": [["Si", 0.0008, 0.5029, 0.5906], ["Si", 0.1621, 0.83, 0.5919], ["Si", 0.9981, 0.9995, 0.5923], ["Si", 0.1692, 0.3408, 0.5935], ["Si", 0.3378, 0.6637, 0.5915], ["Si", 0.34, 0.1724, 0.5937], ["Si", 0.4961, 0.4965, 0.589], ["Si", 0.666, 0.8346, 0.5897], ["Si", 0.4955, 0.9958, 0.5914], ["Si", 0.6694, 0.3317, 0.5894], ["Si", 0.8315, 0.6647, 0.5901], ["Si", 0.826, 0.1665, 0.5924], ["C", 0.1703, 0.6676, 0.5781], ["C", 0.3298, 1.0, 0.5797], ["C", 0.1688, 0.1696, 0.5807], ["C", 0.3324, 0.4986, 0.5763], ["C", 0.4988, 0.8331, 0.5773], ["C", 0.5027, 0.3332, 0.5772], ["C", 0.6651, 0.6656, 0.5779], ["C", 0.8338, 0.0033, 0.5783], ["C", 0.6616, 0.1619, 0.577], ["C", 0.8337, 0.4999, 0.5765], ["C", 0.9983, 0.8337, 0.5776], ["C", 0.9976, 0.3325, 0.5795], ["Si", 0.1677, 0.6669, 0.5373], ["Si", 0.3322, 0.0001, 0.5378], ["Si", 0.1675, 0.1675, 0.5384], ["Si", 0.3325, 0.4995, 0.5366], ["Si", 0.4994, 0.8333, 0.5369], ["Si", 0.5001, 0.3328, 0.5368], ["Si", 0.6665, 0.6663, 0.5368], ["Si", 0.8337, 0.0014, 0.5374], ["Si", 0.6656, 0.1651, 0.5368], ["Si", 0.8335, 0.5, 0.5365], ["Si", 0.9999, 0.8335, 0.5371], ["Si", 0.9996, 0.3329, 0.5378], ["C", 0.1667, 0.5, 0.5235], ["C", 0.3333, 0.8333, 0.5235], ["C", 0.1667, 1.0, 0.5235], ["C", 0.3333, 0.3333, 0.5235], ["C", 0.5, 0.6667, 0.5235], ["C", 0.5, 0.1667, 0.5235], ["C", 0.6667, 0.5, 0.5235], ["C", 0.8333, 0.8333, 0.5235], ["C", 0.6667, 1.0, 0.5235], ["C", 0.8333, 0.3333, 0.5235], ["C", 0.0, 0.6667, 0.5235], ["C", 0.0, 0.1667, 0.5235], ["Si", 0.1667, 0.5, 0.4827], ["Si", 0.3333, 0.8333, 0.4827], ["Si", 0.1667, 1.0, 0.4827], ["Si", 0.3333, 0.3333, 0.4827], ["Si", 0.5, 0.6667, 0.4827], ["Si", 0.5, 0.1667, 0.4827], ["Si", 0.6667, 0.5, 0.4827], ["Si", 0.8333, 0.8333, 0.4827], ["Si", 0.6667, 1.0, 0.4827], ["Si", 0.8333, 0.3333, 0.4827], ["Si", 0.0, 0.6667, 0.4827], ["Si", 0.0, 0.1667, 0.4827], ["C", 0.1667, 0.6667, 0.4691], ["C", 0.3333, 0.0, 0.4691], ["C", 0.1667, 0.1667, 0.4691], ["C", 0.3333, 0.5, 0.4691], ["C", 0.5, 0.8333, 0.4691], ["C", 0.5, 0.3333, 0.4691], ["C", 0.6667, 0.6667, 0.4691], ["C", 0.8333, 0.0, 0.4691], ["C", 0.6667, 0.1667, 0.4691], ["C", 0.8333, 0.5, 0.4691], ["C", 0.0, 0.8333, 0.4691], ["C", 0.0, 0.3333, 0.4691], ["Si", 0.1667, 0.6667, 0.4283], ["Si", 0.3333, 0.0, 0.4283], ["Si", 0.1667, 0.1667, 0.4283], ["Si", 0.3333, 0.5, 0.4283], ["Si", 0.5, 0.8333, 0.4283], ["Si", 0.5, 0.3333, 0.4283], ["Si", 0.6667, 0.6667, 0.4283], ["Si", 0.8333, 0.0, 0.4283], ["Si", 0.6667, 0.1667, 0.4283], ["Si", 0.8333, 0.5, 0.4283], ["Si", 0.0, 0.8333, 0.4283], ["Si", 0.0, 0.3333, 0.4283], ["C", 1.0, 0.5, 0.4149], ["C", 0.1667, 0.8333, 0.4149], ["C", 0.0, 0.0, 0.4149], ["C", 0.1667, 0.3333, 0.4149], ["C", 0.3333, 0.6667, 0.4149], ["C", 0.3333, 0.1667, 0.4149], ["C", 0.5, 0.5, 0.4149], ["C", 0.6667, 0.8333, 0.4149], ["C", 0.5, 1.0, 0.4149], ["C", 0.6667, 0.3333, 0.4149], ["C", 0.8333, 0.6667, 0.4149], ["C", 0.8333, 0.1667, 0.4149], ["Si", 1.0, 0.5, 0.374], ["Si", 0.1667, 0.8333, 0.374], ["Si", 0.0, 0.0, 0.374], ["Si", 0.1667, 0.3333, 0.374], ["Si", 0.3333, 0.6667, 0.374], ["Si", 0.3333, 0.1667, 0.374], ["Si", 0.5, 0.5, 0.374], ["Si", 0.6667, 0.8333, 0.374], ["Si", 0.5, 1.0, 0.374], ["Si", 0.6667, 0.3333, 0.374], ["Si", 0.8333, 0.6667, 0.374], ["Si", 0.8333, 0.1667, 0.374], ["C", 0.1667, 0.6667, 0.3604], ["C", 0.3333, 0.0, 0.3604], ["C", 0.1667, 0.1667, 0.3604], ["C", 0.3333, 0.5, 0.3604], ["C", 0.5, 0.8333, 0.3604], ["C", 0.5, 0.3333, 0.3604], ["C", 0.6667, 0.6667, 0.3604], ["C", 0.8333, 0.0, 0.3604], ["C", 0.6667, 0.1667, 0.3604], ["C", 0.8333, 0.5, 0.3604], ["C", 0.0, 0.8333, 0.3604], ["C", 0.0, 0.3333, 0.3604], ["H", 0.1667, 0.6667, 0.3373], ["H", 0.3333, 0.0, 0.3373], ["H", 0.1667, 0.1667, 0.3373], ["H", 0.3333, 0.5, 0.3373], ["H", 0.5, 0.8333, 0.3373], ["H", 0.5, 0.3333, 0.3373], ["H", 0.6667, 0.6667, 0.3373], ["H", 0.8333, 0.0, 0.3373], ["H", 0.6667, 0.1667, 0.3373], ["H", 0.8333, 0.5, 0.3373], ["H", 0.0, 0.8333, 0.3373], ["H", 0.0, 0.3333, 0.3373], ["Si", 0.0039, 0.4989, 0.9997], ["Si", 0.1668, 0.8333, 0.0011], ["Si", 0.9986, 0.9994, 0.9997], ["Si", 0.1591, 0.3243, 0.9999], ["Si", 0.3356, 0.6711, 0.9988], ["Si", 0.3308, 0.1642, 0.0016], ["Si", 0.5003, 0.4993, 0.0064], ["Si", 0.6647, 0.835, 0.9991], ["Si", 0.4965, 0.0004, 0.0013], ["Si", 0.6712, 0.3342, 0.9975], ["Si", 0.8402, 0.6676, 0.9977], ["Si", 0.8384, 0.1671, 0.9992], ["C", 0.1688, 0.6682, 0.0137], ["C", 0.3322, 0.9999, 0.0153], ["C", 0.1653, 0.1643, 0.014], ["C", 0.3304, 0.4975, 0.0121], ["C", 0.5003, 0.8349, 0.0136], ["C", 0.5008, 0.3322, 0.013], ["C", 0.6692, 0.6674, 0.0121], ["C", 0.8328, 0.9982, 0.0135], ["C", 0.6683, 0.1659, 0.0121], ["C", 0.8357, 0.5006, 0.0125], ["C", 0.0009, 0.8347, 0.0132], ["C", 0.0003, 0.3325, 0.0144], ["Si", 0.1671, 0.6674, 0.0541], ["Si", 0.3325, 0.9992, 0.0551], ["Si", 0.1655, 0.1656, 0.0545], ["Si", 0.3318, 0.4993, 0.0545], ["Si", 0.5001, 0.8342, 0.0542], ["Si", 0.5005, 0.3329, 0.0547], ["Si", 0.668, 0.6672, 0.0543], ["Si", 0.833, 0.9999, 0.054], ["Si", 0.668, 0.1667, 0.0535], ["Si", 0.8342, 0.5002, 0.0534], ["Si", 0.0002, 0.8335, 0.054], ["Si", 0.9995, 0.3328, 0.0544], ["C", 0.1667, 0.5, 0.0678], ["C", 0.3333, 0.8333, 0.0678], ["C", 0.1667, 1.0, 0.0678], ["C", 0.3333, 0.3333, 0.0678], ["C", 0.5, 0.6667, 0.0678], ["C", 0.5, 0.1667, 0.0678], ["C", 0.6667, 0.5, 0.0678], ["C", 0.8333, 0.8333, 0.0678], ["C", 0.6667, 1.0, 0.0678], ["C", 0.8333, 0.3333, 0.0678], ["C", 0.0, 0.6667, 0.0678], ["C", 0.0, 0.1667, 0.0678], ["Si", 0.1667, 0.5, 0.1087], ["Si", 0.3333, 0.8333, 0.1087], ["Si", 0.1667, 1.0, 0.1087], ["Si", 0.3333, 0.3333, 0.1087], ["Si", 0.5, 0.6667, 0.1087], ["Si", 0.5, 0.1667, 0.1087], ["Si", 0.6667, 0.5, 0.1087], ["Si", 0.8333, 0.8333, 0.1087], ["Si", 0.6667, 1.0, 0.1087], ["Si", 0.8333, 0.3333, 0.1087], ["Si", 0.0, 0.6667, 0.1087], ["Si", 0.0, 0.1667, 0.1087], ["C", 0.1667, 0.6667, 0.1223], ["C", 0.3333, 0.0, 0.1223], ["C", 0.1667, 0.1667, 0.1223], ["C", 0.3333, 0.5, 0.1223], ["C", 0.5, 0.8333, 0.1223], ["C", 0.5, 0.3333, 0.1223], ["C", 0.6667, 0.6667, 0.1223], ["C", 0.8333, 0.0, 0.1223], ["C", 0.6667, 0.1667, 0.1223], ["C", 0.8333, 0.5, 0.1223], ["C", 0.0, 0.8333, 0.1223], ["C", 0.0, 0.3333, 0.1223], ["Si", 0.1667, 0.6667, 0.163], ["Si", 0.3333, 0.0, 0.163], ["Si", 0.1667, 0.1667, 0.163], ["Si", 0.3333, 0.5, 0.163], ["Si", 0.5, 0.8333, 0.163], ["Si", 0.5, 0.3333, 0.163], ["Si", 0.6667, 0.6667, 0.163], ["Si", 0.8333, 0.0, 0.163], ["Si", 0.6667, 0.1667, 0.163], ["Si", 0.8333, 0.5, 0.163], ["Si", 0.0, 0.8333, 0.163], ["Si", 0.0, 0.3333, 0.163], ["C", 1.0, 0.5, 0.1765], ["C", 0.1667, 0.8333, 0.1765], ["C", 0.0, 0.0, 0.1765], ["C", 0.1667, 0.3333, 0.1765], ["C", 0.3333, 0.6667, 0.1765], ["C", 0.3333, 0.1667, 0.1765], ["C", 0.5, 0.5, 0.1765], ["C", 0.6667, 0.8333, 0.1765], ["C", 0.5, 1.0, 0.1765], ["C", 0.6667, 0.3333, 0.1765], ["C", 0.8333, 0.6667, 0.1765], ["C", 0.8333, 0.1667, 0.1765], ["Si", 1.0, 0.5, 0.2173], ["Si", 0.1667, 0.8333, 0.2173], ["Si", 0.0, 0.0, 0.2173], ["Si", 0.1667, 0.3333, 0.2173], ["Si", 0.3333, 0.6667, 0.2173], ["Si", 0.3333, 0.1667, 0.2173], ["Si", 0.5, 0.5, 0.2173], ["Si", 0.6667, 0.8333, 0.2173], ["Si", 0.5, 1.0, 0.2173], ["Si", 0.6667, 0.3333, 0.2173], ["Si", 0.8333, 0.6667, 0.2173], ["Si", 0.8333, 0.1667, 0.2173], ["C", 0.1667, 0.6667, 0.2309], ["C", 0.3333, 0.0, 0.2309], ["C", 0.1667, 0.1667, 0.2309], ["C", 0.3333, 0.5, 0.2309], ["C", 0.5, 0.8333, 0.2309], ["C", 0.5, 0.3333, 0.2309], ["C", 0.6667, 0.6667, 0.2309], ["C", 0.8333, 0.0, 0.2309], ["C", 0.6667, 0.1667, 0.2309], ["C", 0.8333, 0.5, 0.2309], ["C", 0.0, 0.8333, 0.2309], ["C", 0.0, 0.3333, 0.2309], ["H", 0.1667, 0.6667, 0.254], ["H", 0.3333, 0.0, 0.254], ["H", 0.1667, 0.1667, 0.254], ["H", 0.3333, 0.5, 0.254], ["H", 0.5, 0.8333, 0.254], ["H", 0.5, 0.3333, 0.254], ["H", 0.6667, 0.6667, 0.254], ["H", 0.8333, 0.0, 0.254], ["H", 0.6667, 0.1667, 0.254], ["H", 0.8333, 0.5, 0.254], ["H", 0.0, 0.8333, 0.254], ["H", 0.0, 0.3333, 0.254], ["O", 0.1327, 0.8043, 0.6273], ["O", 0.5236, 0.6372, 0.6648], ["O", 0.4292, 0.0794, 0.8662], ["O", 0.9831, 0.0481, 0.8629], ["O", 0.9276, 0.2125, 0.759], ["Si", 0.7098, 0.696, 0.7884], ["Si", 0.0182, 0.694, 0.851], ["Mg", 0.8901, 0.4192, 0.7108], ["O", 0.3348, 0.3591, 0.668], ["O", 0.4833, 0.9853, 0.6267], ["O", 0.4245, 0.769, 0.7895], ["O", 0.4275, 0.7992, 0.9036], ["Mg", 0.0032, 0.6343, 0.9401], ["Si", 0.985, 0.1416, 0.9446], ["O", 0.6831, 0.5334, 0.7912], ["Si", 0.1072, 0.1741, 0.881], ["O", 0.043, 0.3726, 0.7123], ["Mg", 0.356, 0.5698, 0.7769], ["O", 0.5063, 0.2935, 0.9074], ["O", 0.864, 0.358, 0.6704], ["O", 0.1397, 0.3025, 0.9646], ["O", 0.1476, 0.3255, 0.8641], ["O", 0.5861, 0.6728, 0.7649], ["Si", 0.312, 0.6328, 0.8986], ["O", 0.5975, 0.1491, 0.6717], ["O", 0.7088, 0.9882, 0.8006], ["O", 0.7107, 0.6643, 0.9109], ["O", 0.3253, 0.1426, 0.9666], ["O", 0.7301, 0.0475, 0.8703], ["O", 0.3572, 0.523, 0.9133], ["Si", 0.622, 0.7314, 0.7307], ["Mg", 0.9816, 0.4514, 0.8879], ["Si", 0.3412, 0.5215, 0.6499], ["Mg", 0.4123, 0.8593, 0.7194], ["O", 0.2709, 0.5028, 0.8152], ["Mg", 0.2466, 0.5549, 0.7151], ["O", 0.8009, 0.8399, 0.6698], ["O", 0.8638, 0.69, 0.9632], ["Mg", 0.2389, 0.1852, 0.6967], ["O", 0.3465, 0.8997, 0.6805], ["O", 0.9626, 0.7357, 0.8813], ["Si", 0.4882, 0.9736, 0.6611], ["O", 0.8489, 0.5084, 0.9123], ["Mg", 0.5103, 0.4824, 0.8957], ["Si", 0.2851, 0.4601, 0.8476], ["O", 0.9581, 0.1359, 0.6709], ["Si", 0.6389, 0.8029, 0.6575], ["O", 0.1885, 0.8084, 0.8451], ["Mg", 0.2859, 0.7086, 0.8275], ["O", 0.8427, 0.0168, 0.9224], ["O", 0.0597, 0.8486, 0.7284], ["Si", 0.0204, 0.8349, 0.7986], ["Mg", 0.6123, 0.52, 0.8329], ["O", 0.1856, 0.3784, 0.628], ["Si", 0.556, 0.181, 0.7112], ["O", 0.9244, 0.5664, 0.7402], ["Mg", 0.2423, 0.0133, 0.8432], ["Si", 0.9624, 0.9973, 0.6615], ["O", 0.3606, 0.6536, 0.6259], ["Si", 0.7713, 0.0995, 0.9032], ["O", 0.4915, 0.8501, 0.8402], ["O", 0.1511, 0.5866, 0.9124], ["O", 0.3771, 0.1993, 0.629], ["O", 0.4593, 0.9878, 0.9656], ["Mg", 0.6939, 0.2982, 0.9244], ["O", 0.2081, 0.7165, 0.7296], ["O", 0.6032, 0.4098, 0.6669], ["Si", 0.9871, 0.6593, 0.6398], ["Mg", 0.7345, 0.055, 0.7561], ["O", 0.9874, 0.9874, 0.627], ["Mg", 0.0465, 0.3426, 0.6677], ["O", 0.5695, 0.0551, 0.7289], ["O", 0.6184, 0.0661, 0.9177], ["O", 0.684, 0.6292, 0.7186], ["O", 0.6799, 0.3249, 0.6244], ["O", 0.8006, 0.1725, 0.6277], ["Mg", 0.7347, 0.6102, 0.6778], ["O", 0.75, 0.9001, 0.7334], ["O", 0.9942, 0.0098, 0.9637], ["Si", 0.8023, 0.6073, 0.8927], ["O", 0.6847, 0.3342, 0.7223], ["Mg", 0.5183, 0.8663, 0.9408], ["O", 0.9301, 0.7249, 0.8253], ["O", 0.6574, 0.8321, 0.9644], ["O", 0.4722, 0.4746, 0.6243], ["O", 0.2469, 0.1468, 0.8786], ["O", 0.997, 0.5232, 0.6258], ["Si", 0.0714, 0.2901, 0.7397], ["Mg", 0.1977, 0.4897, 0.9447], ["Si", 0.7409, 0.2589, 0.6487], ["O", 0.0952, 0.2001, 0.9159], ["O", 0.2356, 0.5318, 0.6737], ["O", 0.6652, 0.3306, 0.9637], ["O", 0.0272, 0.5046, 0.9654], ["Mg", 0.9624, 0.9616, 0.7315], ["O", 0.0918, 0.9932, 0.6788], ["Mg", 0.8353, 0.0356, 0.8378], ["O", 0.3447, 0.6738, 0.9643], ["Si", 0.3209, 0.002, 0.9523], ["O", 0.8759, 0.8193, 0.7798], ["O", 0.2249, 0.4318, 0.7505], ["Si", 0.0711, 0.7203, 0.7447], ["Si", 0.4597, 0.3507, 0.6488], ["O", 0.465, 0.7076, 0.7219], ["O", 0.6944, 0.5117, 0.8677], ["O", 0.0939, 0.7596, 0.7793], ["Mg", 0.516, 0.9584, 0.875], ["O", 0.1791, 0.8503, 0.9645], ["O", 0.6688, 0.8403, 0.6242], ["Si", 0.5634, 0.842, 0.8108], ["O", 0.6411, 0.7312, 0.8173], ["O", 0.1311, 0.9942, 0.8088], ["Mg", 0.7194, 0.5004, 0.7465], ["O", 0.2885, 0.6, 0.8641], ["Si", 0.3872, 0.144, 0.8935], ["Mg", 0.1425, 0.8487, 0.6893], ["O", 0.4299, 0.453, 0.8538], ["O", 0.8737, 0.2715, 0.9072], ["O", 0.589, 0.9086, 0.6716], ["O", 0.3163, 0.0124, 0.9183], ["O", 0.9915, 0.5341, 0.8514], ["O", 0.8424, 0.6564, 0.6257], ["O", 0.109, 0.167, 0.7284], ["Mg", 0.8004, 0.8162, 0.9397], ["O", 0.9669, 0.6656, 0.6738], ["O", 0.4, 0.1605, 0.7079], ["O", 0.8674, 0.17, 0.9646]]}, "definitions": "The barrier for holes is the channel's valence edge less the insulator's, and that for electrons is the insulator's conduction edge less the channel's. By our own rule, the glass's valence edge passes over one filled level for every 20 anions, which in oxides usually puts it 0.2 to 0.7 eV under the highest, and with nitrogen can put it further. Its conduction edge passes over up to as many empty levels that are spread over fewer than ten atoms.", "notes_on_the_results": {"known_limit": "Against 12 measured cases on GaN and SiC, ten of this method's conduction edges were within about 0.8 eV, as often high as low. MgO's was about 3 eV too low, and that of an oxide of Al and Ti 1.5 eV too high. So a change in the barrier for electrons between insulators was no better than predicting none. "}, "run_times": ["r²SCAN and HSE06 on the channel's crystal (8 atoms): 8 s on 16 vCPUs (Intel Xeon).", "melt, quench and vibrations of the glass with PET-MAD, 6 runs (120 atoms): 3,242 to 4,259 s each on 4 vCPUs (AMD EPYC).", "r²SCAN relaxation of the glass in the DFT code, 6 runs (120 atoms): 161 to 710 s each on 16 vCPUs (Intel Xeon).", "levels of the glass in the DFT code, once with HSE06 and twice with dielectric-dependent PBE0, 6 runs (120 atoms): 285 to 844 s each on 16 vCPUs (AMD EPYC, Intel Xeon).", "melt and quench of the insulator on the channel with PET-MAD, 10 runs (295 atoms): 718 to 3,267 s each on 16 vCPUs (AMD EPYC, Intel Xeon).", "r²SCAN relaxation of the stack in the DFT code, 10 runs (391 atoms): 131 to 776 s each on 16 vCPUs (AMD EPYC, Intel Xeon)."]}